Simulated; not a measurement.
{"formula": "Sr3As4", "space_group": "Fdd2", "property": "point defect", "of": {"defect": "Te on As's site", "site": ["As", "16b", 0.0859, 0.3299, 0.4811]}, "method": {"name": "HSE06 supercell at one k-point, with the atoms held where r²SCAN+rVV10 left them after a search in PBEsol, and corrected for its size", "program": "VASP 6.6.1, with our DFT code for the band gap and the permittivities, and pydefect 0.10.1 for the correction", "known_error": "Twenty donors' levels were 0.13 eV from measured ones on average, but the eight deeper than 0.1 eV were 0.3 off and the worst 1.2."}, "notes": ["Charges from +1 to −1 were calculated, in a supercell of 56 atoms whose images lie 12.0 Å apart. There, at one mean-value k-point, away from Γ, VASP relaxed eleven defect structures with PBEsol, and then, with r²SCAN+rVV10, the best at each charge that the defect held. A relaxation stops, often at its first step in the second functional, once it is predicted to gain under 4 meV more in the first or 8 meV in the second, and that gain is counted. One that runs out of steps may have up to 50 meV left. The size correction (after Kumagai and Oba) uses a static permittivity of 13.5 to 18.7 by axis. Of two sites it is on the one that is lowest at a charge of +1, by 0.69 eV in PBEsol. Its other charges were started only there, and on another site its levels may differ.", "Only the nearest neighbours are listed, so longer bonds may be left out."], "caution": "Some of these results are doubtful; see the notes after them.", "values": {"host_band_gap_eV": 1.14, "stable_charges": [1, 0, -1], "transition_levels": [{"charges": "+1/0", "above_valence_band_eV": 0.58, "below_conduction_band_eV": 0.56}, {"charges": "0/-1", "above_valence_band_eV": 0.81, "below_conduction_band_eV": 0.34}]}, "structure": {"cell": {"a": 14.845, "b": 17.854, "c": 5.975}, "sites": [["Sr", "8a", 0, 0, 0], ["Sr", "16b", 0.002, 0.1672, 0.4745], ["As", "16b", 0.0859, 0.3299, 0.4811], ["As", "16b", 0.0859, 0.4978, 0.001]], "relaxed_in": "r²SCAN+rVV10", "starting_structure": "a measured one from the Crystallography Open Database"}, "ground_state": {"method": "r²SCAN+rVV10", "program": "our DFT code", "energy_above_hull_meV_per_atom": 0, "magnetic_order": "none"}, "notes_on_the_results": {"notes": ["VASP then ran HSE06 on three of the defect's structures and on the perfect cell, with the atoms held. Those are the states that were stable in r²SCAN or might become so, and the hybrid hasn't tested any other charge. The valence-band top is the perfect cell's highest level, moved by r²SCAN's step from its k-point to the true top, and the gap of 1.1 eV is HSE06's by our DFT code.", "As the Fermi level rises through the gap, the defect's charge goes from +1 to 0, then −1. (+1/0) lies 0.58 eV above the valence-band top and 0.56 eV below the conduction-band bottom. (0/−1) lies 0.81 eV above the valence-band top and 0.34 eV below the conduction-band bottom.", "Counting from the valence-band top, the study from r²SCAN+rVV10's energies, in the same gap, has (+1/0) at 0.53 eV; (0/−1) at 0.80 eV.", "At a charge of +1, it has 1 As at 2.76 Å and 5 Sr at 3.28 to 3.36 Å, where As had 1 As at 2.47 Å and 5 Sr at 3.14 to 3.30 Å. At a charge of 0, with one unpaired electron and 66% of the atoms' spin on one As and one Te, it has 1 As at 3.13 Å and 6 Sr at 3.22 to 3.38 Å, where As had 1 As at 2.47 Å and 6 Sr at 3.14 to 3.30 Å, and lies 0.3 Å off the site. At a charge of −1, it has 6 Sr at 3.14 to 3.38 Å and 2 As at 3.51 to 3.75 Å, where As had 1 As at 2.47 Å and 6 Sr at 3.14 to 3.30 Å, and lies 0.5 Å off the site.", "The charge 0 is stable by only 0.12 eV, which is within this method's error, so it may not be stable at all.", "The remaining notes are on the crystal's structure and ground state.", "At its size, the gap in r²SCAN+rVV10 is typically 20 to 40% too narrow, by our tests, and can be under half the real one."]}, "run_times": {"this_property": ["Our DFT code, r²SCAN single point, 2 runs (14 atoms): 14 s (24 k-points) and 41 s (160 k-points) on 4 vCPUs (AMD EPYC).", "Our DFT code, r²SCAN single point with band energies (14 atoms, 81 k-points, bands at 89 k-points): 86 s on 16 vCPUs (Intel Xeon).", "Our DFT code, r²SCAN single point with band energies, 2 runs (14 atoms): 36 s (75 k-points, bands at 4 k-points) and 38 s (81 k-points, bands at 18 k-points) on 4 vCPUs (AMD EPYC).", "Our DFT code, HSE06 single point with band energies (14 atoms, 45 k-points, bands at 3 k-points): 6.7 min on 16 vCPUs (Intel Xeon).", "Our DFT code, r²SCAN DFPT Γ-point phonons, permittivity and Born charges with their ground state (14 atoms, 81 k-points, further k-points of its own for the field's response): 3.0 min on 16 vCPUs (AMD EPYC).", "pydefect, finite-size charge corrections, 12 runs: 2 to 3 s each on 4 vCPUs, summing to 26 s.", "Its runs, timed or not, include those on the perfect crystal, and the semilocal search for the defect's structures."]}}